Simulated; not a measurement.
{"formula": "MgPd6Te2", "space_group": "P-62m", "property": "orbital make-up of the electronic states", "method": {"name": "r²SCAN, with Löwdin's projections of the states", "program": "our DFT code", "known_error": "In our tests on 61 crystals, our DFT code and VASP agreed within 0.05 eV on a centre and 1 point on a share nine times in ten, but another choice of orbitals often changes a share by 10 to 60% of itself, and typically moves a centre by 0.1 eV, or by 0.3 for an early metal's d and 0.7 for a metal's p."}, "notes": ["Our DFT code projects the states on free atoms' orbitals, made orthogonal by Löwdin's method, and our own script averages over energy, so counts and shares are approximate.", "A shell's centre is the mean energy of the middle 80% of its filled states, over all its element's atoms, and its marks are the means around their 10% and 90% points. Its count includes its share of the bonds, so a formally empty shell has one too.", "Energies are from the Fermi level, and states are counted down to −12 eV, or −17 for Te 5s and Te 5p. A shell may have gaps between its marks, so its centre is a mean and needn't be a level. Weight in a distant band can pull a mark far out, and the centre too.", "Densities of states are of both spins, and are converged to about 5%, except beside narrow peaks and in dips. Those at the Fermi level are averaged over about 0.1 eV, so beside a steep edge they take in its tail.", "The rest of the states lies in shells that aren't named, such as most elements' outer s, or in no orbital, as between the atoms. Most metals' empty p shells aren't projected on, so their neighbours' counts and shares take in part of that weight.", "These states are calculated without spin–orbit coupling, which would split Te 5p."], "structure": {"cell": {"a": 7.072, "c": 3.584}, "sites": [["Mg", "1a", 0, 0, 0], ["Pd", "3f", 0.3811, 0, 0], ["Pd", "3g", 0.7345, 0, 0.5], ["Te", "2d", "1/3", "2/3", 0.5]], "relaxed_in": "r²SCAN", "starting_structure": "a calculated one from the Alexandria database"}, "values": {"filled_shells": {"Pd 4d": {"electrons_per_atom": 9.4, "centre_eV": -2.89, "lower_mark_eV": -4.7, "upper_mark_eV": -1.5}, "Te 5s": {"electrons_per_atom": 1.7, "centre_eV": -12.49, "lower_mark_eV": -13.5, "upper_mark_eV": -4.6}, "Te 5p": {"electrons_per_atom": 4.0, "centre_eV": -4.9, "lower_mark_eV": -6.7, "upper_mark_eV": -0.9}}, "states_at_the_fermi_level_per_eV_per_atom": 0.4, "mean_states_per_eV_per_atom_in_ranges_from_the_fermi_level": {"−1.5 to 0 eV": 0.53, "−0.3 to 0 eV": 0.37, "0 to 0.3 eV": 0.35, "0 to 1.5 eV": 0.31}, "shares_at_the_fermi_level_percent": {"Pd 4d": 50, "Te 5p": 29, "Te 5s": 5, "the rest": 16}, "states_at_the_fermi_level_per_eV_per_atom_of_its_element": {"Pd 4d": 0.3, "Te 5s": 0.097, "Te 5p": 0.53}}, "ground_state": {"method": "r²SCAN", "program": "our DFT code", "energy_above_hull_meV_per_atom": 103, "magnetic_order": "none"}, "notes_on_the_results": {"notes": ["Within 1.5 eV of the Fermi level the density of states, per eV and atom and averaged over about 0.1 eV, is highest (1.23) at the lower end of that range. Within 1.5 eV of the Fermi level it is lowest (0.19) at +1.15 eV."]}, "run_times": {"this_property": ["Our DFT code, r²SCAN single point with density of states (9 atoms, 360 k-points, 2,178-point k-mesh for the density of states): 40 s on 16 vCPUs (Intel Xeon)."]}}